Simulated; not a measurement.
{"formula": "KCd2Zn2P3", "space_group": "R-3m", "property": "relaxed structure and formation energy", "method": {"name": "r²SCAN", "program": "dft", "known_error": "On compounds other than oxides and halides in our tests, it missed measured formation enthalpies by 0.06 eV per atom and volumes by 1.6% on average. Its competing phases and elements may have used any of our builds. Put on one zero, their energies agreed within 0.13 meV per atom in nine of ten, but about one magnetic run in fifty ended in another state."}, "notes": ["A learned potential took the relaxation's first steps, and DFT finished it. No distortion of lower symmetry was looked for, except any that an order of spins or orbitals brings, so the crystal may be unstable against one.", "The hull is built from a list of measured and predicted phases of these elements, in the same method. Most of those were relaxed by a learned potential and then loosely by DFT, which in a few left the potential's cell as it was.", "A label such as P1 counts that element's sites, in the structure's order."], "caution": "Some of these results are doubtful; see the notes after them.", "values": {"formation_energy_eV_per_atom": -0.297, "energy_above_hull_meV_per_atom": 67, "cohesive_energy_eV_per_atom": 2.31, "band_gap_eV": 0.0, "states_at_fermi_level_per_eV_per_atom": 0.015, "unenhanced_sommerfeld_coefficient_mJ_per_K2_per_mol_of_atoms": 0.03, "density_g_per_cm3": 4.51, "volume_Å3_per_atom": 22.44, "magnetic_order": "none", "dimensions_of_bonding": 3, "is_polar": false, "nearest_neighbours_Å": {"Zn–P": 2.37, "Cd–P": 2.53, "K–P": 3.35}, "neighbours": {"K": "6 P at 3.35 Å [KP₆ octahedron, angles 80 to 100°]", "Cd": "4 P (3 at 2.53 and 1 at 2.89 Å) and 3 Zn at 3.12 Å [CdP₄ tetrahedron, uneven bonds, angles 101 to 116°]", "Zn": "4 P (1 at 2.37 and 3 at 2.67 Å) and 3 Cd at 3.12 Å [ZnP₄ tetrahedron, uneven bonds]", "P1": "6 Zn at 2.67 Å and 2 Cd at 2.89 Å", "P2": "1 Zn at 2.37 Å, 3 Cd at 2.53 Å and 3 K at 3.35 Å"}, "shortest_distances_of_other_pairs_Å": {"Zn–Zn": 3.18, "K–Cd": 3.69}, "lowest_mixture_of_other_formulas": [{"formula": "KCd4P3", "space_group": "R-3m", "share_of_atoms": 0.5, "formation_energy_eV_per_atom": -0.307, "structure_is_from": "the Materials Project"}, {"formula": "KZn4P3", "space_group": "R-3m", "share_of_atoms": 0.5, "formation_energy_eV_per_atom": -0.411, "structure_is_from": "the Materials Project"}], "energy_above_that_mixture_meV_per_atom": 62}, "structure": {"cell": {"a": 4.295, "c": 33.701}, "sites": [["K", "3a", 0, 0, 0], ["Cd", "6c", 0, 0, 0.4144], ["Zn", "6c", 0, 0, 0.1963], ["P", "3b", 0, 0, 0.5], ["P", "6c", 0, 0, 0.2666]], "relaxed_in": "r²SCAN", "before_relaxation": {"source": "a calculated one from the Open Quantum Materials Database", "space_group": "R-3m", "cell": {"a": 4.317, "c": 33.862}, "sites": [["K", "3a", 0, 0, 0], ["Cd", "6c", 0, 0, 0.4145], ["Zn", "6c", 0, 0, 0.1964], ["P", "3b", 0, 0, 0.5], ["P", "6c", 0, 0, 0.2671]]}}, "notes_on_the_results": {"notes": ["The states at the Fermi level are averaged over about 0.1 eV. The mesh of k-points doesn't resolve so few, so they and the Sommerfeld coefficient are only rough.", "Through its 4 P, Cd shares edges with 3 Zn, and corners with 7 Cd (Cd–P–Cd 116 to 180°) and 3 Zn. Through its 4 P, Zn shares edges with 3 Cd and 3 Zn, and corners with 3 Cd and 9 Zn (Zn–P–Zn 107 to 180°). That count leaves out K.", "The formation energy is relative to bcc K, hcp Cd, hcp Zn and black P (measured enthalpies usually start from red P or else from white P, which lies higher).", "The crystal lies 67 meV per atom above another structure of this formula, one from our own calculations in space group R-3m too but with its atoms arranged differently. That structure has a formation energy of −0.364 eV per atom and 22.5 Å³ per atom, and is listed with 8 atoms in its primitive cell. On its own mesh of k-points, that structure's gap is 0.8 eV in r²SCAN (a full calculation, which looks between those k-points, may find it up to 1 eV narrower, or closed).", "No lower state came from starting with parallel spins.", "Any gap is under 0.05 eV, as the valence and conduction bands touch or nearly do.", "Its bands, in r²SCAN, touch or overlap only slightly, and that functional can close a real gap."]}, "run_times": {"relaxation_and_ground_state": ["The learned potential PET-MAD, first guess at the structure, which DFT may not use (8 atoms): 6 s on 4 vCPUs (AMD EPYC).", "r²SCAN single point, 5 runs (8 atoms): from 11 s (242 k-points, light settings) to 23 s (675 k-points) on 4 vCPUs (Intel Xeon), summing to 84 s.", "r²SCAN relaxation (8 atoms, 338 k-points, 5 steps): 12 s on 16 vCPUs (Intel Xeon).", "r²SCAN single point with band energies, 2 runs (8 atoms, 338 k-points): 15 s (bands at 144 k-points) and 30 s (bands at 438 k-points) on 16 vCPUs (Intel Xeon).", "r²SCAN single point with band energies (8 atoms, 338 k-points, bands at 14 k-points): 17 s on 4 vCPUs (Intel Xeon).", "Together these used 22 vCPU-minutes."]}}